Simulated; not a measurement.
{"formula": "Rh2Zn5", "space_group": "R-3m", "property": "barrier to an atom's migration", "of": {"atom": "Zn", "mechanism": "vacancy", "path": "the easiest that leads in all three directions"}, "method": {"name": "r²SCAN in a supercell, on paths from nudged elastic bands in the learned potential PET-MAD", "program": "The DFT code, with UPET 0.3.1 and ASE 3.30 for the paths", "known_error": "For vacancies in eight pure metals in our tests, plain r²SCAN missed measured barriers by 0.12 eV on average."}, "notes": ["The barrier is the least energy, above the lowest form of one isolated vacancy, at which the hops that were found join into one network in three directions. The energy to make the vacancy, its binding to other defects, and zero-point motion are left out.", "The supercell has 112 atoms and repeats every 11.6 Å, with the crystal's lattice held. The vacancy is neutral, since the crystal is a metal.", "The potential's own figures, the neighbours at the saddle and the size corrections come from structures that the learned potential PET-MAD relaxed and DFT didn't. The potential was trained on r²SCAN.", "Each energy has its own size correction, for the strain between the defect and its periodic copies, which the potential finds in a cell of 224 atoms.", "An element's sites are numbered in the order in which the structure lists them.", "The search follows a limited number of forms and hops, and can miss a lower path.", "Fixed settings of the search for hops, unless a run says otherwise: BFGS relaxes the defect's forms to 0.015 eV/Å or for 150 steps, whichever comes first. Each hop is first relaxed halfway along, in up to 5 of the roomiest ways past the atoms in between. Only hops that may bear on a barrier, and a few more, get a band, by one of those ways. Another way gets one only if its middle lies below that band's top, so a lower way can be missed. A band starts with 5 to 9 images between its ends, and has springs of 1 eV/Å² and the improved tangent. FIRE moves it to 0.3 eV/Å or for 25 steps, and then, with its top image climbing and looser limits for the others, to 0.04 eV/Å or for 80 steps. A band that passes a resting place is split there. A top image that hasn't settled is then moved on its own, by BFGS. A hop is given up if its ends relax to other places, if over 0.12 eV/Å is left on its top image, or if an atom jumps over 2.2 Å between images. In a larger cell BFGS relaxes each form and saddle to 0.01 eV/Å or for 110 steps, with a saddle kept from moving along its unstable mode, or along its band if none is found. It counts as lost there if its fastest atom's distance to one of its 4 nearest neighbours changes by over 0.3 Å. Any band still running 120 minutes into the search is stopped, and so is any relaxation at 180 minutes.", "Fixed settings of the denser bands in PET-MAD: up to 12 hops that still have no saddle, and may decide the easiest path or the barrier that was asked for, get such bands from two starts, and keep the lower. Those have 7 to 35 images between their ends, whatever number the run has set, and springs of 5 eV/Å². FIRE moves them whole for up to 250 steps, and only then do their top images climb, by BFGS. They are given up 220 minutes into the search, and in this potential the search's other two limits on time are 180 minutes longer than usual.", "Fixed settings of DFT's correction of a hop: it takes up to 10 quasi-Newton steps, which start from the potential's force constants and move no atom over 0.2 Å. They end once the next is predicted to change the energy by under 0.02 eV, or 0.06 after the last that is allowed, and that change is added. A saddle whose first forces reach 0.15 eV/Å (rms) is also tested by a step off it, if any step is left."], "values": {"barrier_in_all_three_directions_eV": 0.74, "hops_calculated_in_DFT": [{"between": "Zn2 and Zn1", "length_Å": 2.6, "direction": "along c", "saddle_above_the_lowest_form_eV": 0.74}], "energy_above_the_lowest_form_eV": {"Zn2": 0.0, "Zn3": 0.17, "Zn1": 0.61}, "neighbours_of_the_moving_atom": {"at_the_limiting_saddle": "3 Zn at 2.46 Å and 3 Rh at 2.57 Å", "nearest_other_atom_there": "Zn at 2.98 Å", "nearest_Zn_there_had_they_not_moved": "2.43 Å", "nearest_Zn_when_it_is_on_its_lattice_site": "8 at 2.60 to 2.91 Å"}, "size_correction_in_the_barrier_eV": 0.03, "by_the_learned_potential_alone": {"barrier_in_all_three_directions_eV": 0.77, "energies_along_the_limiting_hop_without_size_correction_eV": [0.0, 0.17, 0.48, 0.68, 0.74, 0.66, 0.57], "limiting_hop_bows_by_Å": 0.0}}, "structure": {"cell": {"a": 4.21, "c": 18.726}, "sites": [["Rh", "6c", 0, 0, 0.2783], ["Zn", "3a", 0, 0, 0], ["Zn", "6c", 0, 0, 0.1387], ["Zn", "6c", 0, 0, 0.4184]], "relaxed_in": "r²SCAN", "starting_structure": "a calculated one from the Alexandria database"}, "ground_state": {"method": "r²SCAN", "program": "dft", "energy_above_hull_meV_per_atom": 49, "magnetic_order": "none"}, "notes_on_the_results": {"notes": ["As the potential relaxes it, without DFT, the vacancy is lowest at Zn2. It is 0.12 eV higher at Zn3; 0.39 eV higher when split, with one Zn between two empty sites, Zn3 and Zn3, that lie 3.05 Å apart (that Zn has 6 Zn at 2.62 Å and 6 Rh at 2.68 Å); and 0.60 eV higher at Zn1.", "For the lowest vacancy, the limiting saddle and 1 of the other forms, DFT's energy is that of a structure which the potential relaxed and DFT didn't, since DFT's forces on it were already small. The path also needs 1 other kind of hop, with a lower saddle, which this calculation left to the potential. Only hops between Zn's own sites were tried, though in an alloy a path through another element's may be lower.", "On the potential's vacancy and saddle, r²SCAN found forces of 0.03 eV/Å (rms), for which the change from relaxing, under 0.02 eV, was only estimated.", "Of 8 candidate hops, the potential has a finished band for 5. With no correction for the cell's size, it has the limiting hop's top at 0.74 eV. The lowest hops that this calculation left to the potential are one from Zn2 to Zn2, of 2.65 Å, with its top at 0.14 eV; one from Zn2 to Zn3, of 2.63 Å, at 0.34 eV; one from Zn3 to the split form on Zn3/Zn3, of 1.53 Å along c, at 0.42 eV. Those with no finished band include one from the split form on Zn3/Zn3 to Zn1, in which 2 atoms move, by 2.91 and 1.53 Å, whose roughly relaxed middle lies at 1.25 eV.", "The easiest path, which crosses the crystal in the ab plane, takes 0.01 eV, by a calculation that rests partly on structures which only the potential relaxed.", "In the supercell the potential has 0.14 eV for the saddle that limits its own easiest path, and on the same structures, with no atom moved, a second potential, PET-OMat, has 0.08 eV.", "The remaining notes are on the crystal's structure and ground state.", "The crystal's relaxation began in space group C2/c with 14 atoms in the primitive cell, and ended within 0.03 Å of the higher symmetry of space group R-3m.", "The crystal lies 49 meV per atom above another structure of this formula, one built by analogy with a form of Rh₂Cd₅, in space group Pbam."]}, "run_times": {"this_property": ["The learned potential PET-MAD, relaxations and nudged elastic bands for a vacancy's hops, then single points of the smaller cell in PET-OMat (111 atoms, at least 5 paths, minima and saddles relaxed again with 223 atoms): 4.1 min on 16 vCPUs (Intel Xeon).", "The learned potential PET-MAD, finite-difference Hessian to precondition DFT's steps, 4 runs (111 atoms): 89 s to 1.8 min each on 4 vCPUs (AMD EPYC), summing to 6.4 min.", "r²SCAN single point, 5 runs (111 atoms, 54 k-points): 52 s to 3.6 min each on 16 vCPUs, summing to 12 min.", "Together these used 4.7 vCPU-hours."]}}